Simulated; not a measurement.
{"formula": "LiMnTiO4", "space_group": "C2/c", "property": "effective masses", "method": {"name": "r²SCAN+U without spin–orbit coupling or phonons, as the bare bands' conductivity masses, averaged over each edge's carriers at 300 K", "program": "The DFT code and BoltzTraP2 26.3.1"}, "notes": ["A carrier's mass is the harmonic mean over directions.", "The distance to the next band is the least at one k-point, among the states within 0.1 eV of the edge.", "The moments are held in their order, which a real crystal may have lost at 300 K. Another order, even of nearly the same energy, can halve or double a heavy mass.", "These masses can depend strongly on the U, and with the same U two codes differed by a quarter in one of our tests. Real carriers in such a crystal may hop as small polarons, which are left out.", "Coordinates of k are in the reciprocal axes of the conventional cell.", "The remaining notes are on the crystal's structure and ground state.", "In our tests on oxides, the gap in r²SCAN with a U missed measured ones by 0.5 eV on average, and was about as often too wide as too narrow.", "r²SCAN+U can choose the wrong magnetic order, or give one to a crystal that really has none.", "With a U, an order of the d orbitals can distort a crystal far more than it really does."], "caution": "Some of these results are doubtful; see the notes after them.", "values": {"electron_mass_mₑ": 2.4, "electron_masses_by_direction_mₑ": {"along b": 1.6, "at 20° from [101]": 2.4, "at 4° from [10−1]": 5.3}, "electron_density_of_states_mass_mₑ": 5.7, "effective_density_of_conduction_states_at_300_K_per_cm3": 3.4e+20, "conduction_bottom_at": "zone-boundary point k = (0.5, 0.5, −0.5)", "distance_to_the_next_conduction_band_of_its_spin_eV": 0.32, "hole_mass_mₑ": 3.8, "hole_masses_by_direction_mₑ": {"along b": 2.7, "at 5° from the normal to the bc plane": 3.9, "at 5° from c": 5.9}, "hole_density_of_states_mass_mₑ": 7.9, "effective_density_of_valence_states_at_300_K_per_cm3": 5.5e+20, "valence_top_at": "near k = (0.86, 0.1, −0.57)", "distance_to_the_next_valence_band_of_its_spin_eV": 1.3}, "structure": {"cell": {"a": 8.198, "b": 8.232, "c": 5.969, "beta": 132.54}, "sites": [["Li", "4e", 0, 0.3744, 0.25], ["Mn", "4c", 0.25, 0.25, 0], ["Ti", "4a", 0, 0, 0], ["O", "8f", 0.0186, 0.2338, 0.002], ["O", "8f", 0.2189, 0.0113, 0.9567]], "relaxed_in": "r²SCAN+U (U = 1.7 eV on Mn and 1.4 eV on Ti)", "starting_structure": "a calculated one from the Materials Project"}, "ground_state": {"method": "r²SCAN+U", "program": "dft", "energy_above_hull_meV_per_atom": 27, "magnetic_order": "antiferromagnetic"}, "notes_on_the_results": {"notes": ["HSE06 puts the conduction bottom at Γ, so the electrons' masses may differ from these.", "The gap of these bands, 1.49 eV, is well under HSE06's, 2.68, but HSE06 can overstate the gaps of such compounds, so either may be the nearer.", "The remaining notes are on the crystal's structure and ground state.", "The crystal's relaxation began in space group Imma with 14 atoms in the primitive cell, and didn't keep that symmetry.", "Against the structure on which the magnetic orders were first compared, the lowest one's relaxation strains the crystal by up to 4.2% and shifts atoms by up to 0.11 Å."], "on_the_method": {"known_error": "We have no test on magnets or on bands as narrow as its holes', whose masses depend strongly on the functional and the U, and whose real carriers often hop as small polarons."}}, "run_times": {"this_property": ["r²SCAN+U single point with band energies, 6 runs (14 atoms, 252 k-points, spin-polarised): from 25 s (bands at 275 k-points) to 1.8 min (bands at 320 k-points) on 16 vCPUs, summing to 6.3 min.", "BoltzTraP2, band interpolation and Boltzmann transport (14 atoms, 6 bands, 686 irreducible k-points): 14 s on 4 vCPUs (AMD EPYC).", "Together these used 1.7 vCPU-hours."]}}